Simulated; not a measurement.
{"formula": "V2Ru3Pt3", "space_group": "Pmmm", "property": "Mössbauer parameters", "of": {"nucleus": "99Ru"}, "method": {"name": "r²SCAN", "program": "dft", "known_error": "In our tests its isomer shifts missed 11 measured ones by 0.06 mm/s on average, of a range of 1.9."}, "notes": ["The parameters are for atoms at rest. Velocities are for the γ ray of 89.4 keV. The coupling is eQVzz, for the excited level's tabulated quadrupole moment Q of +231 mb (Stone, IAEA, INDC(NDS)-0833, 2021). A site's number counts its element's sites in the structure's order.", "The isomer shift is against Ru metal, from the density at the nucleus by a straight line that is fitted to the measured shifts of 11 sites. Four of those are complex ions, which we calculated in salts of our own choice. We haven't compared this nucleus's calculated couplings with measured ones.", "Spin–orbit coupling is left out, which can move the gradients at and beside Pt. In our tests it moved some heavy elements' by next to nothing, and Bi's in Bi₂Se₃ by over half."], "values": {"sites": {"Ru1": {"isomer_shift_mm_per_s": -0.05, "quadrupole_coupling_mm_per_s": -0.16, "Vzz_1e21_V_per_m2": -2.13, "asymmetry": 0.16, "Vzz_axis": "along b"}, "Ru2": {"isomer_shift_mm_per_s": -0.23, "quadrupole_coupling_mm_per_s": -0.25, "Vzz_1e21_V_per_m2": -3.25, "asymmetry": 0.19, "Vzz_axis": "along b"}, "Ru3": {"isomer_shift_mm_per_s": -0.06, "quadrupole_coupling_mm_per_s": -0.15, "Vzz_1e21_V_per_m2": -1.89, "asymmetry": 0.29, "Vzz_axis": "along a"}}, "mean_isomer_shift_mm_per_s": -0.12}, "structure": {"cell": {"a": 3.81, "b": 3.877, "c": 7.541}, "sites": [["V", "2q", 0, 0, 0.2417], ["Ru", "1b", 0.5, 0, 0], ["Ru", "1d", 0.5, 0, 0.5], ["Ru", "1e", 0, 0.5, 0], ["Pt", "1g", 0, 0.5, 0.5], ["Pt", "2t", 0.5, 0.5, 0.2488]], "relaxed_in": "r²SCAN", "starting_structure": "a calculated one from the Alexandria database"}, "ground_state": {"method": "r²SCAN", "program": "dft", "energy_above_hull_meV_per_atom": 7, "magnetic_order": "none"}, "notes_on_the_results": {"notes": ["By Löwdin's projections, Ru1's d orbitals hold 7.29 electrons, and dxy + dx²−y² − (dxz + dyz)/2 − dz² is +0.03, with z along the axis of Vzz; Ru2's d orbitals hold 7.36 electrons, and dxy + dx²−y² − (dxz + dyz)/2 − dz² is +0.04, with z along the axis of Vzz; Ru3's d orbitals hold 7.28 electrons, and dxy + dx²−y² − (dxz + dyz)/2 − dz² is +0.03, with z along the axis of Vzz. These counts move charge from anions to cations, so they compare only between sites with like neighbours, and to about 0.03 electron. A positive imbalance makes Vzz more positive, but uneven p orbitals, which aren't counted, often outweigh it."]}, "run_times": {"this_property": ["r²SCAN single point with electric field gradients, 2 runs (8 atoms): 18 s (1,584 k-points) and 30 s (3,564 k-points) on 16 vCPUs (AMD EPYC).", "r²SCAN single point (8 atoms, 800 k-points): 44 s on 4 vCPUs (AMD EPYC).", "Together these used 16 vCPU-minutes."]}}